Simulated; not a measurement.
{"formula": "LiZnP", "space_group": "F-43m", "property": "Raman spectrum", "method": {"name": "harmonic modes at Γ, from force constants, Born charges and Raman tensors by perturbation theory in r²SCAN, with Placzek's formula for a powder's areas at 532 nm and 300 K, off resonance", "program": "The DFT code, with our own scripts for the modes, their symmetries and their areas", "known_error": "In our tests on 40 insulators, half of 110 measured Raman lines were met within 1.4%, and nine in ten within 7%; the line of largest area was the one that is measured strongest in 8 of 10 crystals (whose spectra we took from memory), and no efficiency was set against a measured one."}, "notes": ["Strongest means of largest area. Widths aren't calculated, and a narrow line may stand taller.", "Only a few kinds of bond are examined in naming a mode's motion, so it may also stretch others.", "Stability away from Γ wasn't calculated.", "The remaining notes are on the crystal's structure and ground state.", "The gap in r²SCAN is typically 20 to 30% too narrow, by our tests."], "caution": "Some of these results are doubtful; see the notes after them.", "values": {"lines_allowed_by_symmetry": 2, "strongest_line_cm-1": 377, "strongest_line_percent_of_area": 70, "strongest_line_efficiency_1e-9_per_cm_per_sr": 660, "total_efficiency_1e-9_per_cm_per_sr": 950, "lines": [{"frequency_cm-1": 233, "symmetry": "T2", "area_percent_of_strongest": 43, "kinetic_energy_and_motion": "P 56%, Zn 37%; stretches Zn–P"}, {"frequency_cm-1": 377, "symmetry": "T2", "area_percent_of_strongest": 100, "kinetic_energy_and_motion": "Li 85%; stretches Li–P"}], "optical_modes_by_where_symmetry_allows_them": {"Raman and infrared": "2T2"}, "mean_electronic_permittivity": 8.75}, "structure": {"cell": {"a": 5.705}, "sites": [["Li", "4a", 0, 0, 0], ["Zn", "4b", 0.5, 0.5, 0.5], ["P", "4c", 0.25, 0.25, 0.25]], "relaxed_in": "r²SCAN", "starting_structure": "a measured one from the Crystallography Open Database"}, "measured": ["The measured highest Raman-active phonon that isn't an LO mode is 363 cm⁻¹, by Raman scattering (Kuriyama et al., Physical Review B, 1993).", "A measured frequency includes anharmonicity, which a harmonic one leaves out, and a mode that the measurement doesn't see can lie higher."], "ground_state": {"method": "r²SCAN", "program": "dft", "energy_above_hull_meV_per_atom": 0, "magnetic_order": "none"}, "notes_on_the_results": {"notes": ["With a least direct gap of only 2.17 eV in r²SCAN, the Raman strengths are rough, and in our test a gap of 1.2 eV gave ZnO the wrong strongest line. They grow fast as a gap narrows, so any error in the gap shows in them, and a laser of 2.33 eV that is near the real gap, or above it, gives other strengths, by resonance.", "Polar modes are given at their transverse frequencies, with only the Raman area that is scattered within about 15 cm⁻¹ of those. Their longitudinal and oblique waves scatter at other frequencies, up to 427 cm⁻¹, and are left out of the lines, the total and the shares.", "The remaining notes are on the crystal's structure and ground state.", "Learned potentials relaxed some other structures of this formula and put them higher, and DFT didn't calculate them, so one may still be lower."]}, "run_times": {"this_property": ["r²SCAN DFPT Γ-point phonons, permittivity and Born charges with their ground state (3 atoms, 7×7×7 k-mesh, further k-points of its own for the field's response): 7 s on 4 vCPUs (AMD EPYC 9R45).", "r²SCAN DFPT Raman tensors and χ⁽²⁾ with their ground state (3 atoms, 6×6×6 k-mesh, 9×9×9 k-mesh for the density and further k-points of its own for the field's response): 38 s on 16 vCPUs (Intel Xeon).", "Together these used 11 vCPU-minutes."]}}